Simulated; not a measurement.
{"formula": "Sr2CoMoO6", "space_group": "P-1", "property": "Bader charges", "method": {"name": "r²SCAN+U (U = 2.3 eV on Co and 2.7 eV on Mo), with Bader's analysis of the density", "program": "our DFT code", "known_error": "In our tests on over 100 crystals, our DFT code's and VASP's mean charges of an element differed by 0.01 e in the median, and by about 0.3 e at most, in perchlorates, where our DFT code's match a calculation with all the electrons."}, "notes": ["A Bader charge is not an oxidation state: in a salt it's usually smaller, and in an alloy it also counts how the atoms share the space.", "Our own script averages the atoms' charges, and gives any maximum of the density on a bond between two like atoms of a non-metal or metalloid to those atoms.", "The remaining notes are on the crystal's structure and ground state.", "In our tests on oxides, the gap in r²SCAN with a U missed measured ones by 0.5 eV on average, and was about as often too wide as too narrow.", "r²SCAN+U can choose the wrong magnetic order, or give one to a crystal that really has none.", "With a U, an order of the d orbitals can distort a crystal far more than it really does."], "caution": "The crystal's structure or ground state is in some doubt; see the notes after the results.", "structure": {"cell": {"a": 5.573, "b": 5.582, "c": 5.591, "alpha": 119.51, "beta": 119.88, "gamma": 90.26}, "sites": [["Sr", "2i", 0.2522, 0.747, 0.4996], ["Co", "1a", 0, 0, 0], ["Mo", "1e", 0.5, 0.5, 0], ["O", "2i", 0.2219, 0.7017, 0.9925], ["O", "2i", 0.2752, 0.2067, 0.9616], ["O", "2i", 0.2832, 0.2809, 0.5206]], "relaxed_in": "r²SCAN+U (U = 2.3 eV on Co and 2.7 eV on Mo)", "starting_structure": "a calculated one from the Materials Project"}, "values": {"mean_charges_e": {"Sr": 1.64, "Co": 1.45, "Mo": 2.88, "O": -1.27}, "mean_basin_volumes_Å3": {"Sr": 15.8, "Co": 8.6, "Mo": 8.2, "O": 12.6}}, "ground_state": {"method": "r²SCAN+U", "program": "our DFT code", "energy_above_hull_meV_per_atom": 0, "magnetic_order": "antiferromagnetic"}, "notes_on_the_results": {"notes": ["The remaining notes are on the crystal's structure and ground state.", "The crystal's relaxation began in space group I4/m with 10 atoms in the primitive cell, and didn't keep that symmetry."]}, "run_times": {"this_property": ["Our DFT code, r²SCAN+U single point with Bader charges (20 atoms, 196 k-points, spin-polarised): 61 s on 16 vCPUs (AMD EPYC)."]}}